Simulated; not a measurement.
{"formula": "SrAl2Sb2O7", "space_group": "R32", "property": "point defect", "of": {"defect": "Li on Sr's site"}, "method": {"name": "HSE06 supercell at one k-point, with the atoms held where r²SCAN left them after a search in PBEsol, and corrected for its size", "program": "VASP 6.6.1, with our DFT code for the band gap and the permittivities, and pydefect 0.10.1 for the correction", "known_error": "Only two deep acceptors' levels were checked, which were 0.06 and 0.13 eV deeper than measured; it binds localised holes less deeply than our study in r²SCAN, by up to 2 eV in the widest gaps."}, "notes": ["Charges from +1 to −1 were calculated, in a supercell of 48 atoms whose images lie 9.9 Å apart. There, at one mean-value k-point, away from Γ, VASP relaxed twelve defect structures with PBEsol, and then, with r²SCAN, the best at each charge that the defect held. A relaxation stops, often at its first step in the second functional, once it is predicted to gain under 4 meV more in the first or 8 meV in the second, and that gain is counted. One that runs out of steps may have up to 50 meV left. The size correction (after Kumagai and Oba) uses a static permittivity of 6.0 to 8.8 by axis.", "Only the nearest neighbours are listed, so longer bonds may be left out.", "The remaining notes are on the crystal's structure and ground state.", "The gap in r²SCAN is typically 20 to 30% too narrow, by our tests."], "caution": "Some of these results are doubtful; see the notes after them.", "structure": {"cell": {"a": 5.36, "c": 23.355}, "sites": [["Sr", "3a", 0, 0, 0], ["Al", "6c", 0, 0, 0.4263], ["Sb", "6c", 0, 0, 0.2214], ["O", "3b", 0, 0, 0.5], ["O", "18f", -0.0002, 0.613, 0.0672]], "relaxed_in": "r²SCAN", "starting_structure": "a calculated one, made by putting other elements into a structure from the Materials Project or the Crystallography Open Database and relaxing it with the learned potential PET-OMat"}, "values": {"host_band_gap_eV": 4.38, "stable_charges": [0, -1], "further_charges_may_be_stable": true, "transition_levels": [{"charges": "0/-1", "above_valence_band_eV": 0.65, "below_conduction_band_eV": 3.72}]}, "ground_state": {"method": "r²SCAN", "program": "our DFT code", "energy_above_hull_meV_per_atom": 25, "magnetic_order": "none"}, "notes_on_the_results": {"notes": ["VASP then ran HSE06 on two of the defect's structures and on the perfect cell, with the atoms held. Those are the states that were stable in r²SCAN or might become so, and the hybrid hasn't tested any other charge. The valence-band top is the perfect cell's highest level, moved by r²SCAN's step from its k-point to the true top, and the gap of 4.4 eV is HSE06's by our DFT code. These values leave out spin–orbit coupling, which hardly changes the ground state's gap.", "As the Fermi level rises through the gap, the defect's charge goes from 0 to −1. (0/−1) lies 0.65 eV above the valence-band top and 3.72 eV below the conduction-band bottom. No positive state was found to be stable in the gap (but no starting structure put a second hole into the first one's distortion).", "Counting from the valence-band top, the study from r²SCAN's energies, in the same gap, has (0/−1) at 1.24 eV. That study's energy at a charge of 0 isn't plain r²SCAN's, whose self-interaction tends to spread a carrier. The trapped hole's energy is taken from its orbital, as calculated in the same structure without that carrier.", "At a charge of −1, it has 4 O at 2.25 to 2.40 Å, where Sr had 6 O at 2.60 Å (of which 2 O are now 3.29 to 3.41 Å away), and lies 0.7 Å off the site. At a charge of 0, with one unpaired electron and 82% of the atoms' spin on one Sb and three O, it has 3 O at 2.07 to 2.12 Å, where Sr had 6 O at 2.60 Å (of which 3 O are now 3.16 to 3.44 Å away), and lies 1.0 Å off the site.", "At a charge of 0 a carrier has a wide orbital, which in so small a cell gains up to 0.17 eV too much by exchange with itself, so it may be bound that much less. With self-interaction taken out, the study in r²SCAN traps a hole 1.24 eV from the valence-band top, at a charge of 0. Methods can differ by half an eV or more on such a carrier, even on one structure.", "HSE06 often makes so wide a gap too narrow, by a few tenths of an eV or, in the widest, by over 2 eV, so levels may lie further from one edge or both than is given, and one just inside the true gap may be missed."]}, "run_times": {"this_property": ["Our DFT code, r²SCAN single point (12 atoms, 49 k-points): 4 s on 4 vCPUs (AMD EPYC).", "Our DFT code, HSE06 single point (12 atoms, 36 k-points): 21 s on 16 vCPUs (AMD EPYC).", "Our DFT code, r²SCAN single point with band energies (12 atoms, 108 k-points, bands at 4 k-points): 11 s on 4 vCPUs (AMD EPYC).", "Our DFT code, r²SCAN DFPT Γ-point phonons, permittivity and Born charges with their ground state (12 atoms, 49 k-points, further k-points of its own for the field's response): 29 s on 16 vCPUs (AMD EPYC).", "pydefect, finite-size charge corrections, 23 runs: 2 to 3 s each on 4 vCPUs, summing to 47 s.", "Its runs, timed or not, include those on the perfect crystal, and the semilocal search for the defect's structures."]}}